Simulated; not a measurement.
{"formula": "LaUSe4", "space_group": "C2/m", "property": "refractive index and optical absorption", "method": {"name": "r²SCAN+rVV10 by independent particles, moved to HSE06's gap, without excitons, local fields, phonons or spin–orbit coupling", "program": "dft", "known_error": "We have no test on magnets, and in our tests on 54 other crystals with direct gaps over 1.2 eV, it missed the refractive index measured below the gap by 3% on average."}, "notes": ["Spin–orbit coupling, which is left out, splits a partly filled f shell, and may change the gap and this spectrum markedly.", "The onsets share the error of HSE06's gap. We have no test on such magnets, and in our tests on four magnetic dioxides of actinides HSE06 missed the measured gap by 0.3 eV on average.", "The remaining notes are on the crystal's structure and ground state.", "A partly filled 5f shell has several states in r²SCAN, and a calculation can end in one that is up to 0.1 eV per atom above the lowest, with another gap and another ranking of the magnetic orders.", "The ground state's moments on uranium are the spins alone, without the orbital moments that spin–orbit coupling brings. The real moments on uranium, and their order, may be quite different, or they may vanish.", "r²SCAN puts the filled 5f levels of uranium too high and the empty ones too low, so the real gap may be much wider than r²SCAN's.", "With spin–orbit coupling a gap in r²SCAN+rVV10 is usually too narrow, so it needn't be nearer the real one than the gap without.", "r²SCAN+rVV10 can choose the wrong magnetic order, or give one to a crystal that really has none."], "caution": "Some of these results are doubtful; see the notes after them.", "structure": {"cell": {"a": 11.95, "b": 4.294, "c": 7.497, "beta": 102.86}, "sites": [["La", "2a", 0, 0, 0], ["U", "2d", 0, 0.5, 0.5], ["Se", "4i", 0.1223, 0, 0.4004], ["Se", "4i", 0.3729, 0, 0.1506]], "relaxed_in": "r²SCAN+rVV10", "starting_structure": "a calculated one from the Alexandria database"}, "values": {"refractive_index_at_long_wavelengths": 2.75, "electronic_permittivity": 7.58, "refractive_index_at_589_nm": 3.44, "refractive_index_at_589_nm_by_polarisation": {"nearly perpendicular to the bc plane": 3.15, "at 9° from c": 3.37, "at 4° from b": 3.76}, "birefringence_at_long_wavelengths": 0.305, "birefringence_at_589_nm": 0.616, "abbe_number": null, "onset_of_direct_absorption_at_1_per_μm_eV": 1.82, "onset_above_band_gap_eV": 0.13, "onset_of_direct_absorption_at_10_per_μm_eV": 2.21, "direct_absorption_at_589_nm_per_μm": 7.0, "efficiency_of_an_ideal_solar_cell_0.5_μm_thick_by_direct_absorption_percent": 24.2}, "ground_state": {"method": "r²SCAN+rVV10", "program": "dft", "energy_above_hull_meV_per_atom": 151, "magnetic_order": "antiferromagnetic"}, "notes_on_the_results": {"notes": ["Every transition is moved up by 0.62 eV, which makes the least direct gap 1.79 eV, as in HSE06. The band gap in HSE06 is 1.69 eV, and without phonons nothing is absorbed between the two.", "The transition across r²SCAN+rVV10's least direct gap is forbidden or nearly so: its Kane energy 2|p|²/m is under 0.01 eV. The first transition at that point whose mean Kane energy is 1 eV or more lies 2.36 eV higher.", "Some polarisation reaches 1 per μm at 1.81 eV, and at 1.91 eV all of them do, a spread of 0.10 eV. The first polarisation lies at 36° from a and the last at 11° from b, 88° apart.", "Up to 9 eV, the mean ε₂, smoothed by 0.1 eV, has peaks of 7.3 at 2.6 eV, 7.9 at 4.7 eV and 6.2 at 7.5 eV.", "Light of 589 nm lies above the direct gap, so the index there is the real part of a complex one, which we haven't tested and which can change fast with the wavelength. The mean index rises by 0.0579 from 656 to 486 nm, for an Abbe number of 42.1, which doesn't count, since the crystal absorbs at or near those wavelengths.", "Sunlight (AM1.5G) offers 22.7 mA/cm² above the band gap of 1.69 eV, of which a film 500 nm thick on a mirror, with no reflection at its front, absorbs 18.9 by direct transitions. With only the radiative loss of a perfect absorber with that gap, a film's efficiency would be 24.2%.", "In a magnet one shift for all transitions is crude, and those within an ion's own shell, which colour many such crystals, are missing. Local fields would lower the index and the absorption most for light polarised perpendicular to its layers. In our tests on four layered semiconductors, that index less the one within the layers was 0.2 to 0.6 too high, so a large birefringence may be half the real one, and a small one many times too small or of the wrong sign. With uranium, spin–orbit coupling could lower the edge by anything from almost nothing to about 1.2 eV, and no value from this spectrum is corrected for that. If p, d or f levels of uranium form a band edge, spin–orbit coupling mixes them, which can brighten a weak or forbidden transition, though not one that parity forbids, and can shrink the spread between polarisations. r²SCAN+rVV10 misplaces the f levels of La and uranium, so the transitions from or to them are unreliable."]}, "run_times": {"this_property": ["HSE06 single point with band energies, 2 runs (12 atoms, 18 k-points, bands at 11 k-points, spin-polarised): 15 to 16 min each on 16 vCPUs (Intel Xeon).", "PBEsol+U single point, 2 runs (12 atoms, 12 k-points, spin-polarised): 21 to 32 s each on 4 vCPUs (Intel Xeon).", "PBEsol+U search for the lowest filling of the orbitals (12 atoms, 12 k-points, spin-polarised, light settings): 40 s on 4 vCPUs (Intel Xeon).", "r²SCAN+rVV10 single point with independent-particle optics, 2 runs (12 atoms, 120 k-points, spin-polarised): 74 s (1 k-point for the optics, 68 empty bands) and 37 min (114 empty bands, k·p interpolation between the k-points) on 16 vCPUs (Intel Xeon).", "Together these used 18 vCPU-hours."]}}